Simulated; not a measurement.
{"formula": "La2NiPt4Sb3", "space_group": "P-4m2", "property": "Bader charges", "method": {"name": "r²SCAN, with Bader's analysis of the density", "program": "our DFT code", "known_error": "In our tests on over 100 crystals, our DFT code's and VASP's mean charges of an element differed by 0.01 e in the median, and by about 0.3 e at most, in perchlorates, where our DFT code's match a calculation with all the electrons."}, "notes": ["Sites are numbered by element in the order of the structure's list, and are given only where an element's atoms differ by 0.05 e or more.", "A Bader charge is not an oxidation state: in a salt it's usually smaller, and in an alloy it also counts how the atoms share the space.", "Our own script averages the atoms' charges, and gives any maximum of the density on a bond between two like atoms of a non-metal or metalloid to those atoms.", "Electrons between the atoms, as in an electride, count as an atom's unless the density has a maximum there.", "The values leave out spin–orbit coupling.", "The remaining notes are on the crystal's structure and ground state.", "r²SCAN can give a metal moments that are too large, or that the real one lacks, and can choose the wrong order."], "caution": "The crystal's structure or ground state is in some doubt; see the notes after the results.", "values": {"mean_charges_e": {"La": 1.65, "Ni": 0.12, "Pt": -1.1, "Sb": 0.32}, "charges_of_unlike_sites_e": {"Pt1": -0.96, "Pt2": -0.95, "Pt3": -1.24}, "mean_basin_volumes_Å3": {"La": 22.3, "Ni": 14.3, "Pt": 23.8, "Sb": 20.7}}, "structure": {"cell": {"a": 4.561, "c": 10.395}, "sites": [["La", "2g", 0, 0.5, 0.2488], ["Ni", "1a", 0, 0, 0], ["Pt", "1c", 0.5, 0.5, 0.5], ["Pt", "1d", 0, 0, 0.5], ["Pt", "2g", 0, 0.5, 0.8833], ["Sb", "1b", 0.5, 0.5, 0], ["Sb", "2g", 0, 0.5, 0.6339]], "relaxed_in": "r²SCAN", "starting_structure": "a calculated one from the Alexandria database"}, "ground_state": {"method": "r²SCAN", "program": "our DFT code", "energy_above_hull_meV_per_atom": 52, "magnetic_order": "ferromagnetic", "kind_of_order_is_decided_in_this_method": false}, "notes_on_the_results": {"notes": ["The remaining notes are on the crystal's structure and ground state.", "The magnetic order is undecided, since the lowest states are too close to rank with confidence.", "A distortion to a lower symmetry strains the crystal by up to 0.4% and shifts atoms by up to 0.05 Å, which is averaged out in the structure that is given."]}, "run_times": {"this_property": ["Our DFT code, r²SCAN single point with Bader charges (40 atoms, 108 k-points, spin-polarised): 17 min on 16 vCPUs (AMD EPYC)."]}}